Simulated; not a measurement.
{"formula": "Na3PtIn3O8", "space_group": "R-3m", "property": "spin–orbit splittings at the band edges", "method": {"name": "r²SCAN with spin–orbit coupling", "program": "dft", "known_error": "In our tests on 11 semiconductors with no atom heavier than tellurium, r²SCAN's split-off energies were typically 5% under the measured ones (in Carrier and Wei, arXiv:cond-mat/0403409), while its gaps are usually too narrow, and its spin splittings have had only one test against measurement (Sakano et al., arXiv:1205.3005)."}, "notes": ["The bands, and so the gap, were made self-consistent with spin–orbit coupling, with no atom moved.", "The crystal has an inversion, which with time reversal keeps every level twofold, so no band's spins are split.", "The remaining notes are on the crystal's structure and ground state.", "The gap of an oxide of Zn, Cd, In or tetravalent Sn in r²SCAN is often half the real one.", "With spin–orbit coupling a gap in r²SCAN is usually too narrow, so it needn't be nearer the real one than the gap without."], "values": {"r²SCAN_gap_without_the_coupling_eV": 2.5, "r²SCAN_gap_with_the_coupling_eV": 2.3, "valence_top_at": "Γ", "conduction_bottom_at": "Γ", "valence_split_off_energy_eV": 0.35, "valence_spin_splitting_meV": 0, "valence_spin_splitting_coefficient_α_eV_Å": 0, "conduction_spin_splitting_meV": 0, "conduction_spin_splitting_coefficient_α_eV_Å": 0}, "structure": {"cell": {"a": 6.431, "c": 16.249}, "sites": [["Na", "9d", 0.5, 0, 0.5], ["Pt", "3a", 0, 0, 0], ["In", "9e", 0.5, 0, 0], ["O", "6c", 0, 0, 0.2622], ["O", "18h", 0.1555, 0.8445, 0.0665]], "relaxed_in": "r²SCAN", "starting_structure": "a calculated one from the Alexandria database"}, "ground_state": {"method": "r²SCAN", "program": "dft", "energy_above_hull_meV_per_atom": 1, "magnetic_order": "none"}, "notes_on_the_results": {"notes": ["Without the coupling, the valence edge at Γ has three levels within 110 meV. With it, the second pair of levels there lies 302 meV lower than the first, and the third 423 meV lower. That fits one threefold level which the crystal field has split, with a split-off energy of 352 meV, though the levels' orbitals weren't examined. The coupling has the reverse of its sign in p orbitals, so papers often give this energy a minus sign.", "Without the coupling, the conduction edge isn't a threefold level that lies clear of the other bands, so it gets no split-off energy."]}, "run_times": {"this_property": ["r²SCAN+SOC single point with band energies (15 atoms, 4×4×4 k-mesh, with a search for the band edges over many further k-points): 12 s on 16 vCPUs (Intel Xeon)."]}}